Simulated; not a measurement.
{"formula": "Rb2TbScTe4", "space_group": "P2/m", "property": "point defect", "of": {"defect": "Sc vacancy"}, "method": {"name": "HSE06 supercell at one k-point, with the atoms held where r²SCAN+rVV10 left them after a search in PBEsol, and corrected for its size", "program": "VASP 6.6.1, with our DFT code for the band gap and the permittivities, and pydefect 0.10.1 for the correction", "known_error": "This sort of defect wasn't checked systematically, but donors' levels deeper than 0.1 eV were 0.3 eV from measured ones on average, and anion vacancies' 0.5 eV; it binds localised holes less deeply than our study in r²SCAN, by up to 2 eV in the widest gaps."}, "notes": ["Charges from +3 to −3 were calculated, in a supercell of 48 atoms whose images lie 9.8 Å apart. There, at one mean-value k-point, away from Γ, VASP relaxed 44 defect structures with PBEsol, and then, with r²SCAN+rVV10, the best at each charge that the defect held. A relaxation stops, often at its first step in the second functional, once it is predicted to gain under 4 meV more in the first or 8 meV in the second, and that gain is counted. One that runs out of steps may have up to 50 meV left. The size correction (after Kumagai and Oba) uses a static permittivity of 7.8 to 15.7 by axis.", "At a charge of −1 or above, the vacancy's holes can bond the anions around it in many ways. So further starting structures brought those anions together, or moved one towards the empty site. The most promising new structures, if any, were also relaxed in r²SCAN+rVV10, and count where it finds them clearly lower. A still lower one isn't ruled out.", "The remaining notes are on the crystal's structure and ground state.", "Tb is calculated as trivalent, with its 4f electrons held in the core, so their moment and levels are left out. Its PAW file is pslibrary's, regenerated with an added f projector that was set by agreement with VASP.", "The gap in r²SCAN+rVV10 is typically 20 to 30% too narrow, by our tests."], "caution": "Some of these results are doubtful; see the notes after them.", "structure": {"cell": {"a": 7.626, "b": 4.399, "c": 8.792, "beta": 106.77}, "sites": [["Rb", "1a", 0, 0, 0], ["Rb", "1e", 0.5, 0.5, 0], ["Tb", "1f", 0, 0.5, 0.5], ["Sc", "1g", 0.5, 0, 0.5], ["Te", "2m", 0.2438, 0, 0.6996], ["Te", "2n", 0.2789, 0.5, 0.3059]], "relaxed_in": "r²SCAN+rVV10", "starting_structure": "a calculated one from the Alexandria database"}, "values": {"host_band_gap_eV": 1.72, "stable_charges": null, "transition_levels": [{"charges": "+1/-1", "above_valence_band_eV": null, "below_conduction_band_eV": null}, {"charges": "-1/-3", "above_valence_band_eV": 0.76, "below_conduction_band_eV": 0.95}]}, "ground_state": {"method": "r²SCAN+rVV10", "program": "our DFT code", "energy_above_hull_meV_per_atom": 8, "magnetic_order_without_4f_moments": "none"}, "notes_on_the_results": {"notes": ["VASP then ran HSE06 on five of the defect's structures and on the perfect cell, with the atoms held. Those are the states that were stable in r²SCAN or might become so, and the hybrid hasn't tested any other charge. The valence-band top is the perfect cell's highest level, moved by r²SCAN's step from its k-point to the true top, and the gap of 1.7 eV is HSE06's by our DFT code. Spin–orbit coupling is left out, and may narrow that gap by up to a few tenths of an eV. The 4f electrons of Tb are held in the core, so any band edge, level or trapping that they would bring is left out.", "As the Fermi level rises through the gap, the defect's charge seems to go from +1 to −1, then −3. (+1/−1) isn't settled: at a charge of 0, its hole might trap itself in so polar a crystal, and no distortion that would trap it was calculated. Whatever that state's energy, the charges +1 and −1 cross 0.73 eV above the valence-band top and 0.99 eV below the conduction-band bottom, so the acceptor level is at least that deep. The charge of +1 may not be stable at all, since the state at a charge of 0 may lie lower. (−1/−3) lies 0.76 eV above the valence-band top and 0.95 eV below the conduction-band bottom. It takes more than one electron at once, but there the charge −2 lies 0.05 eV higher, so near that a negative U isn't shown.", "Counting from the valence-band top, the study from r²SCAN+rVV10's energies, in the same gap, has (+1/−2) unsettled at 0.55 eV; (−2/−3) at 0.96 eV. That study's energy at a charge of −2 isn't plain r²SCAN's, whose self-interaction tends to spread a carrier. The trapped hole's energy is taken from its orbital, as calculated in the same structure without that carrier.", "At a charge of −3, its 6 nearest Te (at first 2.99 Å away) move about 0.15 Å outwards. At a charge of −1, its 6 nearest Te (at first 2.99 Å away) move by up to 0.2 Å outwards and 0.5 Å inwards, and two Te have formed a bond of 2.81 Å. At a charge of +1, one Te atom nearby moves 2.5 Å, into the empty site, and then has 4 Te at 2.99 to 3.09 Å.", "With self-interaction taken out, the study in r²SCAN traps a hole 0.96 eV from the valence-band top, at a charge of −2. Methods can differ by half an eV or more on such a carrier, even on one structure.", "At a charge of +1 it has in effect become Te on Sc's site beside a vacancy of Te. No barrier to that change was calculated, so a plain vacancy may persist, with other levels. Only the nearest neighbours are listed, so longer bonds may be left out."]}, "run_times": {"this_property": ["Our DFT code, r²SCAN single point, 2 runs (8 atoms): 7 s (36 k-points) and 17 s (140 k-points) on 4 vCPUs (Intel Xeon).", "Our DFT code, r²SCAN single point with band energies (8 atoms, 36 k-points, bands at 96 k-points): 14 s on 16 vCPUs (Intel Xeon).", "Our DFT code, r²SCAN single point with band energies, 2 runs (8 atoms): 12 s (36 k-points, bands at 21 k-points) and 13 s (72 k-points, bands at 4 k-points) on 4 vCPUs (Intel Xeon).", "Our DFT code, HSE06 single point with band energies (8 atoms, 48 k-points, bands at 1 k-point): 1.9 min on 16 vCPUs (Intel Xeon).", "Our DFT code, r²SCAN DFPT Γ-point phonons, permittivity and Born charges with their ground state (8 atoms, 80 k-points, 384-point k-mesh for the field's response in a reduced basis, 672-point k-mesh for the sum of the electric susceptibility): 9.0 min on 16 vCPUs (Intel Xeon).", "pydefect, finite-size charge corrections, 58 runs: 2 to 6 s each on 4 vCPUs (AMD EPYC), summing to 2.4 min.", "Its runs, timed or not, include those on the perfect crystal, and the semilocal search for the defect's structures."]}}